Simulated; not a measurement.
{"formula": "BaTiO3", "space_group": "R3m", "property": "a dopant's or impurity's charge states, levels and formation energy", "of": {"defect": "C on Ba's site"}, "series": ["Guests on Ba's site in BaTiO3 (R3m)", "C on Ba's site in different crystals"], "results": {"r²SCAN": {"method": {"name": "r²SCAN supercell at one k-point, searched from several starting structures in PBEsol, corrected for its size, and set against HSE06's band edges, with the energies of the states that are stable or nearly so from a larger supercell of 130 atoms", "program": "VASP 6.6.1 for the supercells and the alignment of the band edges, and our DFT code for the host's permittivities, gap in HSE06 and competing phases, with our own scripts for the search, the relaxations and the size correction", "known_error": "As it's run here, against 16 measured levels of s and p elements on a site (12 in Si or Ge), this method was 0.09 eV off on average, or 7% of the gap (34% at worst), where guessing mid-gap is 31% off. That passed our mark. It gave no value for 2 more. The tests of the method as it's run here weren't blind: the calculation, and our rules for which values count, were refined after results on those cases had been seen, though nothing was fitted to them. Formation energies were checked only for 8 interstitial 3d metals in Si, and were 0.43 eV (16%) from measured ones on average, and mostly too low.", "formation_energies": "They are VASP's, all lowered by 0.23 eV, which is our DFT code's difference from it on single points at a charge of +2, each with its own elements. That is because VASP's PAW files here are lighter. At a charge of 0 the shifted energy still lies about 0.26 eV below our DFT code's."}, "values": {"host_band_gap_in_HSE06_eV": 3.96, "stable_charges": [2, 0], "further_charges_may_be_stable": true, "transition_levels": [{"charges": "+2/0", "above_valence_band_eV": 3.32, "below_conduction_band_eV": 0.64}], "formation_energy_with_fermi_level_at_valence_band_top_eV": {"+2": -1.85, "0": 4.79}, "formation_energy_with_fermi_level_in_mid_gap_eV": 2.11, "growth_for_these_energies": {"favours_the_defect": "most", "chemical_potentials_from_elements_at_0_K_eV": {"C": 0.0, "Ba": -4.23}, "in_equilibrium_with": ["elemental C", "solid BaCO₃ from the Materials Project", "solid Ba₄Ti₁₃O₃₀ from the Materials Project"]}}, "bader_charges": {"method": "Bader's partition of r²SCAN's density in our DFT code, on VASP's structures and spins, in units of e. They are usually much smaller than formal charges.", "by_the_cell's_charge": {"+2": {"guest": 2.29, "atom_that_it_replaces": 1.58, "nearest_neighbours": [{"element": "O", "count": 3, "mean_charge": -1.28, "in_the_perfect_crystal": -1.29}]}, "0": {"guest": 1.13, "atom_that_it_replaces": 1.58, "nearest_neighbours": [{"element": "O", "count": 2, "mean_charge": -1.32, "in_the_perfect_crystal": -1.29}]}}}, "second_code": {"method": "Our DFT code repeated the stable states in r²SCAN as single points on VASP's structures and spins, with its own PAW files and its own energies of the elements. It then searched each for a lower electronic state, with the spin free and the atoms held. The structures, the band edges, any change in a larger supercell and any hydrogen-like estimate are taken from the first calculation, so those aren't checked.", "levels_above_valence_band": {"(+2/0)": {"VASP_eV": 3.32, "dft_eV": 3.45}}, "formation_energy_from_the_elements_in_mid_gap": {"VASP_eV": 6.58, "dft_eV": 6.35, "difference_as_percent": -3.5}, "search_by_charge": {"+2": "It found no state more than 0.05 eV lower.", "0": "It found no state more than 0.05 eV lower."}}}, "HSE06": {"method": {"name": "HSE06 supercell at one k-point, with the atoms relaxed from where r²SCAN left them after a search in PBEsol, and corrected for its size, with r²SCAN's changes of energy in a larger supercell of 130 atoms", "program": "Our DFT code, after the semilocal runs in VASP 6.6.1, with our own scripts for the search, the relaxations and the size correction", "known_error": "As it's run here, against 18 measured levels of s and p elements on a site (13 in Si or Ge), this method was 0.08 eV off on average, or 9% of the gap (36% at worst), and mostly too high, where guessing mid-gap is 32% off. That passed our mark. The tests of the method as it's run here weren't blind: the calculation, and our rules for which values count, were refined after results on those cases had been seen, though nothing was fitted to them."}, "values": {"host_band_gap_eV": 4.16, "stable_charges": [2, 1, 0], "further_charges_may_be_stable": true, "transition_levels": [{"charges": "+2/+1", "above_valence_band_eV": 3.42, "below_conduction_band_eV": 0.74}, {"charges": "+1/0", "above_valence_band_eV": 3.86, "below_conduction_band_eV": 0.3}], "capture_of_a_carrier": {"charge_before": 1, "captures": "hole", "zero_phonon_line_eV": 3.42, "relaxation_energy_eV": 1.0, "mean_phonon_energy_meV": 84, "huang_rhys_factor": 11.8, "classical_barrier_to_nonradiative_capture_eV": 1.48, "emission_peak_if_radiative_eV": 2.43, "emission_width_at_300_K_eV": 0.71}}}, "DD-RSH-CAM": {"method": {"name": "DD-RSH-CAM supercell at one k-point, with the atoms relaxed from where r²SCAN left them after a search in PBEsol, and corrected for its size, with r²SCAN's changes of energy in a larger supercell of 130 atoms", "program": "Our DFT code, after the semilocal runs in VASP 6.6.1, with our own scripts for the search, the relaxations and the size correction", "known_error": "As it's run here, against 16 measured levels of s and p elements on a site (13 in Si or Ge), this method was 0.10 eV off on average, or 10% of the gap (42% at worst), and mostly too high, where guessing mid-gap is 31% off. That passed our mark. It gave no value for 2 more. The tests of the method as it's run here weren't blind: the calculation, and our rules for which values count, were refined after results on those cases had been seen, though nothing was fitted to them."}, "values": {"host_band_gap_eV": 5.19, "stable_charges": [2, 1, 0], "further_charges_may_be_stable": true, "transition_levels": [{"charges": "+2/+1", "above_valence_band_eV": 3.72, "below_conduction_band_eV": 1.47}, {"charges": "+1/0", "above_valence_band_eV": 4.89, "below_conduction_band_eV": 0.3}], "capture_of_a_carrier": {"charge_before": 1, "captures": "hole", "zero_phonon_line_eV": 3.72, "relaxation_energy_eV": 1.17, "mean_phonon_energy_meV": 85, "huang_rhys_factor": 13.8, "classical_barrier_to_nonradiative_capture_eV": 1.38, "emission_peak_if_radiative_eV": 2.54, "emission_width_at_300_K_eV": 0.77}}}}, "formation_energy_from_the_elements_in_mid_gap": {"about": "The guest comes from its element at 0 K, and any atom that it replaces returns to its own, so no compound limits their chemical potentials. The Fermi level is in the middle of HSE06's gap, and each method has its own lowest charge there. The elements have r²SCAN's structures and magnetic orders in each method, but for weak moments and moves worth under 0.05 eV, and any change that r²SCAN found in a larger supercell is added in each. Unless it's noted otherwise, the r²SCAN and rev-vdW-DF2 values are VASP's, shifted by our DFT code's difference from it on single points in r²SCAN. The HSE06 value comes from the same code and supercells as its levels, with no dispersion forces. The rev-vdW-DF2 value comes from single points in VASP on r²SCAN's structures and spins, at each charge within 0.5 eV of the lowest in r²SCAN. HSE06's and rev-vdW-DF2's formation energies haven't been checked against measurements. The shift of VASP's values is 0.23 eV downwards.", "r²SCAN": {"program": "VASP, shifted towards our DFT code", "charge": 2, "energy_eV": 6.35}, "HSE06": {"program": "our DFT code", "charge": 2, "energy_eV": 5.7, "by_charge_with_fermi_level_at_valence_band_top_eV": {"+2": 1.54, "+1": 4.96, "0": 8.83}}, "rev-vdW-DF2": {"program": "VASP, shifted towards our DFT code", "charge": 2, "energy_eV": 6.4}, "agreement": {"on_the_sign": "they agree", "spread_eV": 0.7, "spread_as_percent_of_the_mean_size": 11}}, "explaining_quantities": {"about": "These are for the first supercell, and the charges that came out stable, except those whose energy is only an estimate. Each functional relaxes from the last one's structure, and stops once it's predicted to gain under 8 meV more (16 in r²SCAN, after its first step), so distances may be a few hundredths of an Å off its own minimum, or still the last one's. One k-point can split bonds that should be equal, by as much as 6% for a soft centre in a narrow gap, and so a splitting of that size doesn't show a real distortion. A guest's move off its site may be false too. Orbitals are Kohn–Sham ones at the supercell's one k-point, which misses the band edges, and count from that functional's own valence-band top with no correction for the cell's charge, so they aren't transition levels. The nearest atoms needn't all be bonded.", "host_band_edges_on_r²SCAN's_structure_with_the_mean_potentials_aligned": {"r²SCAN": {"valence_band_top_eV": 0.0, "conduction_band_bottom_eV": 2.83}, "HSE06": {"valence_band_top_eV": -0.73, "conduction_band_bottom_eV": 3.23}}, "host_static_permittivity_in_r²SCAN_principal_values": [23.8, 46.5, 46.5], "r²SCAN": {"moments_and_shares": "within VASP's atomic spheres", "nearest_atoms_of_the_replaced_atom_Å": {"O": [2.79, 2.79, 2.8, 2.84, 2.84, 2.84, 2.84, 2.84, 2.85, 2.91, 2.91, 2.91]}, "by_charge": {"+2": {"nearest_atoms_Å": {"O": [1.29, 1.29, 1.31, 2.96, 2.99, 3.02, 3.24, 3.25], "Ti": [2.68, 2.7, 3.44], "Ba": [2.78]}, "guest_off_its_site_Å": 1.73, "largest_move_of_a_host_atom_Å": 0.93, "the_cell's_moment_μB": 0, "highest_filled_orbital": {"eV": -0.12, "percent_on_the_guest": 0}, "lowest_empty_orbital": {"eV": 2.75, "percent_on_the_guest": 0}}, "0": {"nearest_atoms_Å": {"O": [1.37, 1.37, 2.59, 2.81, 2.82, 3.2, 3.21, 3.5], "Ti": [2.58, 3.19, 3.19], "Ba": [3.09]}, "guest_off_its_site_Å": 1.33, "largest_move_of_a_host_atom_Å": 0.47, "the_cell's_moment_μB": 0, "highest_filled_orbital": {"eV": 1.33, "percent_on_the_guest": 50}, "lowest_empty_orbital": {"eV": 2.79, "percent_on_the_guest": 0}}}}, "HSE06": {"moments_and_shares": "Hirshfeld's and Voronoi's, in our DFT code", "nearest_atoms_of_the_replaced_atom_Å": {"O": [2.77, 2.77, 2.77, 2.84, 2.84, 2.84, 2.84, 2.84, 2.85, 2.93, 2.93, 2.94]}, "by_charge": {"+2": {"nearest_atoms_Å": {"O": [1.27, 1.28, 1.31, 3.01, 3.02, 3.04, 3.2, 3.21], "Ti": [2.67, 2.67, 3.47], "Ba": [2.78]}, "guest_off_its_site_Å": 1.77, "largest_move_of_a_host_atom_Å": 0.93, "the_cell's_moment_μB": 0, "highest_filled_orbital": {"eV": -0.15, "percent_on_the_guest": 0}, "lowest_empty_orbital": {"eV": 4.15, "percent_on_the_guest": 0}}, "+1": {"nearest_atoms_Å": {"O": [1.27, 1.27, 1.3, 3.0, 3.01, 3.05, 3.18, 3.19], "Ti": [2.65, 2.66, 3.49], "Ba": [2.79]}, "guest_off_its_site_Å": 1.75, "largest_move_of_a_host_atom_Å": 0.96, "the_cell's_moment_μB": 1, "moment_on_the_guest_μB": 0.0, "highest_filled_orbital": {"eV": 2.56, "percent_on_the_guest": 0}, "lowest_empty_orbital": {"eV": 4.24, "percent_on_the_guest": 0}}, "0": {"nearest_atoms_Å": {"O": [1.35, 1.35, 2.62, 2.84, 2.84, 3.24, 3.24, 3.48], "Ti": [2.58, 3.22, 3.23], "Ba": [3.07]}, "guest_off_its_site_Å": 1.36, "largest_move_of_a_host_atom_Å": 0.48, "the_cell's_moment_μB": 0, "highest_filled_orbital": {"eV": 1.59, "percent_on_the_guest": 61}, "lowest_empty_orbital": {"eV": 4.21, "percent_on_the_guest": 0}}}}, "DD-RSH-CAM": {"moments_and_shares": "Hirshfeld's and Voronoi's, in our DFT code", "nearest_atoms_of_the_replaced_atom_Å": {"O": [2.77, 2.77, 2.77, 2.84, 2.84, 2.84, 2.84, 2.84, 2.85, 2.94, 2.94, 2.94]}, "by_charge": {"+2": {"nearest_atoms_Å": {"O": [1.26, 1.26, 1.29, 3.0, 3.01, 3.09, 3.17, 3.18], "Ti": [2.65, 2.65, 3.52], "Ba": [2.79]}, "guest_off_its_site_Å": 1.81, "largest_move_of_a_host_atom_Å": 0.94, "the_cell's_moment_μB": 0, "highest_filled_orbital": {"eV": -0.15, "percent_on_the_guest": 0}, "lowest_empty_orbital": {"eV": 5.2, "percent_on_the_guest": 0}}, "+1": {"nearest_atoms_Å": {"O": [1.26, 1.26, 1.29, 2.99, 3.0, 3.1, 3.16, 3.17], "Ti": [2.63, 2.64, 3.54], "Ba": [2.8]}, "guest_off_its_site_Å": 1.79, "largest_move_of_a_host_atom_Å": 0.97, "the_cell's_moment_μB": 1, "moment_on_the_guest_μB": 0.0, "highest_filled_orbital": {"eV": 1.96, "percent_on_the_guest": 0}, "lowest_empty_orbital": {"eV": 5.29, "percent_on_the_guest": 0}}, "0": {"nearest_atoms_Å": {"O": [1.34, 1.34, 2.61, 2.85, 2.85, 3.25, 3.25, 3.45], "Ti": [2.56, 3.23, 3.24], "Ba": [3.06]}, "guest_off_its_site_Å": 1.39, "largest_move_of_a_host_atom_Å": 0.48, "the_cell's_moment_μB": 0, "highest_filled_orbital": {"eV": 1.81, "percent_on_the_guest": 62}, "lowest_empty_orbital": {"eV": 5.26, "percent_on_the_guest": 0}}}}}, "structure": {"host": {"relaxed_in": "r²SCAN", "relaxed_by": "our DFT code", "cell": {"a": 5.68, "c": 6.994}, "sites": [["Ba", "3a", 0, 0, 0], ["Ti", "3a", 0, 0, 0.4865], ["O", "9b", 0.1634, 0.8366, 0.3496]], "starting_structure": "a measured one from the Crystallography Open Database"}, "defect_in_r²SCAN": {"supercell_vectors_Å": [[-5.68, 6.558, -4.663], [2.84, 8.198, 4.663], [5.68, 6.558, -4.663]], "the_16_nearest_atoms_from_the_guest_by_charge_Å": {"+2": [["O", -0.36, -1.19, 0.32], ["O", -0.33, 0.7, -1.03], ["O", 1.02, 0.47, 0.68], ["Ti", 1.39, 2.21, -0.62], ["Ti", 1.38, -1.32, 1.9], ["Ba", 1.37, -1.38, -1.99], ["O", -1.79, -1.35, -1.94], ["O", -0.17, 2.93, 0.56], ["O", -0.17, -0.45, 2.98], ["O", 2.48, -2.01, 0.58], ["O", 2.51, 1.18, -1.69], ["Ti", -1.74, -2.84, -0.84], ["Ti", -1.71, 0.27, -3.07], ["O", -3.06, -2.1, 0.57], ["O", -3.08, 1.2, -1.79], ["Ba", 1.25, 2.08, 2.91]], "0": [["O", -1.26, -0.52, -0.09], ["O", -0.18, 1.35, -0.09], ["Ti", -1.88, 1.09, -1.39], ["O", -0.31, 0.19, -2.57], ["O", -0.28, -1.51, 2.36], ["O", 1.18, 1.0, 2.35], ["Ba", -1.76, 1.02, 2.33], ["Ti", 1.21, 2.69, 1.2], ["Ti", -1.74, -2.39, 1.2], ["O", -0.25, -3.19, -0.07], ["O", 2.64, 1.81, -0.06], ["O", -3.03, 1.75, -0.09], ["Ti", 1.02, -0.59, 3.33], ["O", 1.14, -2.33, -2.4], ["O", 2.59, 0.19, -2.4], ["Ba", 1.11, 2.61, -2.4]]}}}, "notes": {"on all the methods": ["Charges from +2 to 0 were calculated, in a supercell of 60 atoms whose images lie 9.8 Å apart. There, at one mean-value k-point, away from Γ, VASP relaxed 59 defect structures with PBEsol, and then, with r²SCAN, the best at each charge that the defect held. A relaxation stops, often at its first step in the second functional, once it is predicted to gain under 4 meV more in the first or 8 meV in the second (16 after its first step), and that gain is counted. One that runs out of steps may have up to 50 meV left. The size correction (after Kumagai and Oba) uses a static permittivity of 24 to 47 by axis. Of the structures in PBEsol, 36 began from random distortions, at charges of +2, +1 and 0, and three of these came to no usable end. Where PBEsol left other forms near the best there, the lowest few were relaxed in r²SCAN too. Last, four in PBEsol began from the best structure of a nearby charge. That stage, with its finds carried to nearby charges, lowered the first supercell's own state by 0.19 eV at 0.", "No run was made at a negative charge, since the search stops where PBEsol shows no level of the defect's own for more electrons, so such a state isn't ruled out.", "Only the nearest neighbours are listed, so longer bonds may be left out.", "Every value leaves out spin–orbit coupling, which in r²SCAN hardly changes the host's gap.", "The host was relaxed with its symmetry kept. On a coarser k-mesh that both codes took, VASP's gap with the supercell's PAW files differs from our DFT code's in HSE06 by −0.079 eV (−2.0%), and in DD-RSH-CAM by −0.089 eV (−1.8%). The conduction-band bottom is set by our DFT code's gap, so depths below it from VASP's cells would change by as much against VASP's own.", "DD-RSH-CAM's share of exact exchange comes from the electronic permittivity in r²SCAN, and wasn't made self-consistent. Fitted to the screening in the random-phase approximation on r²SCAN's bands, its inverse range is 1.46 Å⁻¹.", "The search can still miss a lower structure. In 91 settled defects of a random sample, twelve further random starting structures at each charge that they held lowered the least energy at some Fermi level by over 0.1 eV in 11, in r²SCAN's first supercell. The median of those falls was 0.4 eV (17% of the gap), and the largest 1.9 eV. Counting unstable charges too, 27 of 424 states fell by over 0.1 eV. This record's values include no such further random structures.", "At a charge of 0, the stage with random starts replaced the search's earlier state, for a gain of under 0.5 eV. That earlier state didn't go on to any larger supercell or hybrid, where it could be the lower. ", "To scale any error here, 0.1 eV is 2.5% of this crystal's gap in HSE06. The tests and other runs of ours that the methods' notes cite mostly used earlier builds of the programs."], "on r²SCAN": ["Aligned by the mean electrostatic potential, HSE06's valence-band top lies 0.73 eV below r²SCAN's, and its conduction-band bottom 0.41 eV above r²SCAN's, whose gap is 2.83 eV with the supercell's settings. Unless it is said below, a deep level stays put while those edges move, so its depth changes by that edge's shift.", "With r²SCAN, VASP also relaxed the states that are stable or nearly so in a larger supercell, of 130 atoms whose images lie 12.7 Å apart, and corrected them likewise. That changed their energies by +0.06 eV at +2, +0.05 eV at +1 and +0.33 eV at 0. One more state was run in that cell, but at a charge of +1, a carrier that was held in the first cell didn't stay localised there by our test, which can be too strict, so its energy is less sure. The results include those changes, while the structures and the relaxation that follows a capture are the first cell's. Any other charge takes the change of the nearest one that was repeated. Counting from the valence-band top, the first cell alone gave (+2/0) at 3.18 eV. A still larger cell might move (+2/0) by up to as much again, either way.", "The level (+2/0) takes more than one electron at once (negative U), and there the charge +1 lies 0.26 eV higher with its electron self-trapped (and its self-interaction taken out).", "At a charge of +2, it has 6 O at 1.29 to 3.02 Å, where Ba had 12 O at 2.78 to 2.93 Å (of which 6 O are now 3.76 to 4.52 Å away), and lies 1.7 Å off the site, and 2 O atoms have moved 0.9 Å towards the defect's site. At a charge of 0, it has 5 O at 1.37 to 2.82 Å, where Ba had 12 O at 2.78 to 2.93 Å (of which 7 O are now 3.20 to 4.09 Å away), and lies 1.3 Å off the site.", "The following capture's numbers are only for information, and aren't settled, since one of its two states is never stable. At a charge of +1 the defect can capture a hole from the valence-band top, which frees 3.57 eV. The atoms then move, by 1.0 amu^½ Å in mass-weighted distance, and give 0.65 eV to phonons, so the emission peaks at 2.92 eV. Of that relaxation, 0.41 eV is the correction for the cell's size, mostly for the ions' polarisation beyond it. The motion and its forces are only those within the cell. By the forces that set off that motion, the phonons' mean energy is 82 meV, and so the Huang–Rhys factor is 8.0. That makes the band 0.54 eV wide at half its height in the cold, and 0.57 eV at 300 K. The two states' parabolas cross 3.3 eV up, which is the classical barrier to capture without light. Any error in HSE06's gap passes into these energies. This capture is at the level (+2/+1), 3.57 eV above the valence-band top and 0.39 eV below the conduction-band bottom. That isn't among the levels above, since the state at a charge of +1 misses being stable by 0.26 eV where it comes nearest. In that state the electron traps itself. 57% of its orbital is on one Ti, with 20% in all on two more Ti nearby. The first Ti's 6 bonds to O, of 1.82 to 2.24 Å, change by between −0.04 and +0.09 Å.", "With the Fermi level at the valence-band top, the formation energy is 1.73 eV at a charge of +1. By these runs that charge is never stable.", "O₂ is taken as no richer than at 1000 K and 1 bar, and all else is at 0 K. With the Fermi level less than 0.92 eV above the valence-band top its energy is below zero, so it would form until it had pushed the Fermi level back.", "In such a compound of Ti, HSE06's gap may be too wide as well as too narrow, and the levels' depths err with it. The edges' error also passes into the formation energies of charged states, and of those with a shallow or localised carrier.", "The chemical potentials rest on energies at 0 K in r²SCAN, by our DFT code, of the elements, the host and any competing phases, each relaxed within its symmetry and searched for lower magnetic states in small cells. Those phases were picked from lists of known and predicted crystals by earlier calculations and learned potentials' estimates, so one may have been missed. Unmeasured cells that seem to be only the host with a little of the guest weren't counted."], "on HSE06": ["Our DFT code then relaxed the perfect cell and four of the defect's structures in HSE06, on the same lattice. The perfect cell's atoms moved by up to 0.04 Å, which gained 0.23 eV, and the defect's structures were given the same moves beforehand. The valence-band top and the gap of 4.16 eV are HSE06's by our DFT code for the crystal's own cell, whose atoms were relaxed likewise, but on a k-mesh and with its symmetry kept. That widened the gap by 0.20 eV.", "At each structure's end our DFT code searched for a lower electronic state, with the net spin free. The atoms were held in that search, so it can miss a state that is lower only once they have moved. For the states that count it found none more than 0.03 eV lower.", "With r²SCAN, VASP also relaxed the states that are stable or nearly so in a larger supercell, of 130 atoms whose images lie 12.7 Å apart, and corrected them likewise. That changed their energies by +0.06 eV at +2, +0.05 eV at +1 and +0.33 eV at 0. One more state was run in that cell, but at a charge of +1, a carrier that was held in the first cell didn't stay localised there by our test, which can be too strict, so its energy is less sure. HSE06 wasn't run in that cell, and its energies at those charges are given the same changes. A still larger cell might move a level by up to as much again, either way. Any other charge takes the change of the nearest one that was repeated.", "As the Fermi level rises through the gap, the defect's charge goes from +2 to +1, then 0. (+2/+1) lies 3.42 eV above the valence-band top and 0.74 eV below the conduction-band bottom. (+1/0) lies 3.86 eV above the valence-band top and 0.30 eV below the conduction-band bottom. No negative state was found to be stable in the gap.", "Counting from the valence-band top, the study from r²SCAN's energies, in HSE06's gap of 3.96 eV on r²SCAN's structure, has (+2/0) at 3.32 eV.", "At a charge of +2, it has 5 O at 1.27 to 3.02 Å, where Ba had 12 O at 2.75 to 2.95 Å (of which 7 O are now 3.04 to 4.58 Å away), and lies 1.8 Å off the site, and 2 O atoms have moved 0.9 Å towards the defect's site. At a charge of +1, with one unpaired electron and 78% of the atoms' spin on one Ti, it has 5 O at 1.27 to 3.01 Å, where Ba had 12 O at 2.75 to 2.95 Å (of which 7 O are now 3.05 to 4.59 Å away), and lies 1.8 Å off the site, and 2 O atoms have moved 0.9 to 1.0 Å towards the defect's site. At a charge of 0, it has 5 O at 1.35 to 2.84 Å, where Ba had 12 O at 2.75 to 2.95 Å (of which 7 O are now 3.24 to 4.13 Å away), and lies 1.4 Å off the site.", "The defect's own relaxation in HSE06 gained 0.20 eV at +2, 0.36 eV at +1 and 0.36 eV at 0.", "At a charge of +1 the defect can capture a hole from the valence-band top, which frees 3.42 eV. The atoms then move, by 1.7 amu^½ Å in mass-weighted distance, and give 1.00 eV to phonons, so the emission peaks at 2.43 eV. Of that relaxation, 0.31 eV is the correction for the cell's size, mostly for the ions' polarisation beyond it. The motion and its forces are only those within the cell. By the forces that set off that motion, the phonons' mean energy is 84 meV, and so the Huang–Rhys factor is 12. That makes the band 0.68 eV wide at half its height in the cold, and 0.71 eV at 300 K. The two states' parabolas cross 1.5 eV up, which is the classical barrier to capture without light. Any error in HSE06's gap passes into these energies. Stiff modes rule the phonons' mean energy, so the Huang–Rhys factor is a lower bound. This hybrid's light, as it's calculated here, wasn't checked against measurement. In r²SCAN a carrier at a charge of +1 didn't stay localised in the larger supercell. The hybrid wasn't run there, so the first cell's small size may be what holds its own, and this capture's numbers are less sure.", "In such a compound of Ti, HSE06's gap may be too wide as well as too narrow, and the levels' depths err with it."], "on DD-RSH-CAM": ["Our DFT code then relaxed the perfect cell and four of the defect's structures in DD-RSH-CAM, on the same lattice. The perfect cell's atoms moved by up to 0.04 Å, which gained 0.33 eV, and the defect's structures were given the same moves beforehand. The valence-band top and the gap of 5.19 eV are DD-RSH-CAM's by our DFT code for the crystal's own cell, whose atoms were relaxed likewise, but on a k-mesh and with its symmetry kept. That widened the gap by 0.26 eV. DD-RSH-CAM's share of exact exchange falls from 100% at short range to 19% at long range, which is the inverse of the crystal's electronic permittivity, and is half way between at 0.3 Å. Where a band edge is made of d levels whose shell isn't full, DD-RSH-CAM's gap can be far too wide: by 1 to 3 eV in the monoxides from MnO to NiO (Liu et al., 2020, J. Phys.: Condens. Matter 32, 015502). In our tests it is 0.7 eV too wide in TiO₂, whose shell is empty, and in LiCoO₂, whose cobalt has no moment, it is 6.5 eV where HSE06 gives 4.2.", "At each structure's end our DFT code searched for a lower electronic state, with the net spin free. The atoms were held in that search, so it can miss a state that is lower only once they have moved. For the states that count it found none more than 0.03 eV lower.", "With r²SCAN, VASP also relaxed the states that are stable or nearly so in a larger supercell, of 130 atoms whose images lie 12.7 Å apart, and corrected them likewise. That changed their energies by +0.06 eV at +2, +0.05 eV at +1 and +0.33 eV at 0. One more state was run in that cell, but at a charge of +1, a carrier that was held in the first cell didn't stay localised there by our test, which can be too strict, so its energy is less sure. DD-RSH-CAM wasn't run in that cell, and its energies at those charges are given the same changes. A still larger cell might move a level by up to as much again, either way. Any other charge takes the change of the nearest one that was repeated.", "As the Fermi level rises through the gap, the defect's charge goes from +2 to +1, then 0. (+2/+1) lies 3.72 eV above the valence-band top and 1.47 eV below the conduction-band bottom. (+1/0) lies 4.89 eV above the valence-band top and 0.30 eV below the conduction-band bottom. No negative state was found to be stable in the gap.", "Counting from the valence-band top, the study from r²SCAN's energies, in HSE06's gap of 4.0 eV, has (+2/0) at 3.32 eV. That puts (+2/0) 0.64 eV below HSE06's conduction-band bottom.", "At a charge of +2, it has 5 O at 1.26 to 3.01 Å, where Ba had 12 O at 2.75 to 2.96 Å (of which 7 O are now 3.09 to 4.61 Å away), and lies 1.8 Å off the site, and 2 O atoms have moved 0.9 Å towards the defect's site. At a charge of +1, with one unpaired electron and 83% of the atoms' spin on one Ti, it has 5 O at 1.26 to 3.00 Å, where Ba had 12 O at 2.75 to 2.96 Å (of which 7 O are now 3.10 to 4.63 Å away), and lies 1.8 Å off the site, and 2 O atoms have moved 0.9 to 1.0 Å towards the defect's site. At a charge of 0, it has 5 O at 1.34 to 2.85 Å, where Ba had 12 O at 2.75 to 2.96 Å (of which 7 O are now 3.25 to 4.15 Å away), and lies 1.4 Å off the site.", "The defect's own relaxation in DD-RSH-CAM gained 0.32 eV at +2, 0.67 eV at +1 and 0.53 eV at 0.", "At a charge of +1 the defect can capture a hole from the valence-band top, which frees 3.72 eV. The atoms then move, by 1.9 amu^½ Å in mass-weighted distance, and give 1.17 eV to phonons, so the emission peaks at 2.54 eV. Of that relaxation, 0.32 eV is the correction for the cell's size, mostly for the ions' polarisation beyond it. The motion and its forces are only those within the cell. By the forces that set off that motion, the phonons' mean energy is 85 meV, and so the Huang–Rhys factor is 14. That makes the band 0.74 eV wide at half its height in the cold, and 0.77 eV at 300 K. The two states' parabolas cross 1.4 eV up, which is the classical barrier to capture without light. Any error in DD-RSH-CAM's gap passes into these energies. Stiff modes rule the phonons' mean energy, so the Huang–Rhys factor is a lower bound. This hybrid's light, as it's calculated here, wasn't checked against measurement. In r²SCAN a carrier at a charge of +1 didn't stay localised in the larger supercell. The hybrid wasn't run there, so the first cell's small size may be what holds its own, and this capture's numbers are less sure."]}, "run_times": ["HSE06 single point, with a search for lower states, in our DFT code, 2 runs (60 atoms): 115 to 258 s each on 8 vCPUs (AMD EPYC).", "HSE06 relaxation, with a search for lower states, in our DFT code, 5 runs (60 atoms): 246 to 1,584 s each on 8 vCPUs (AMD EPYC, Intel Xeon).", "HSE06 band edges of the host in our DFT code (5 atoms): 7 s on 16 vCPUs (AMD EPYC).", "HSE06 relaxation of the host's own cell in our DFT code (5 atoms): 13 s on 8 vCPUs (AMD EPYC).", "HSE06 band edges of the host in our DFT code (5 atoms): 16 s on 8 vCPUs (Intel Xeon).", "DD-RSH-CAM single point, with a search for lower states, in our DFT code, 2 runs (60 atoms): 288 to 510 s each on 8 vCPUs (AMD EPYC, Intel Xeon).", "DD-RSH-CAM relaxation, with a search for lower states, in our DFT code, 5 runs (60 atoms): 950 to 5,738 s each on 8 vCPUs (AMD EPYC, Intel Xeon).", "DD-RSH-CAM band edges of the host in our DFT code (5 atoms): 13 s on 16 vCPUs (AMD EPYC).", "DD-RSH-CAM relaxation of the host's own cell in our DFT code (5 atoms): 23 s on 8 vCPUs (AMD EPYC).", "DD-RSH-CAM band edges of the host in our DFT code (5 atoms): 83 s on 8 vCPUs (Intel Xeon).", "HSE06 single point of a reference in our DFT code, 2 runs (1 to 4 atoms): 19 to 24 s each on 8 vCPUs (AMD EPYC).", "r²SCAN single point, with a search for lower states, in our DFT code, 3 runs (60 atoms): 50 to 142 s each on 8 vCPUs (Intel Xeon).", "r²SCAN single point of a reference in our DFT code, 2 runs (1 to 4 atoms): 2 to 4 s each on 8 vCPUs (AMD EPYC)."]}